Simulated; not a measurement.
{"material": "CuAu(101) on MgO(001) (rock salt structure)", "family": "metal films on oxides and halides", "design": {"metal": "CuAu(101)", "substrate": "MgO(001)"}, "interface": "CuAu(101) on MgO(001) (rock salt structure)", "metal_structure": "L1₀", "model": "A clean film on a clean face, at 0 K. It is strained to a common cell with at least six of its atoms to a layer, and never to a smaller one or a multiple of that, even where the two lattices match, so it usually meets the face at many different sites. The work of adhesion is the work to part them, or twice the metal's surface energy if that is less. The contact angle follows from it by the Young–Dupré equation.", "method": "r²SCAN+rVV10 with PAW at 450 eV, in the DFT code. The learned potential PET-MAD searched for the face's reconstruction and the film's placing, and DFT relaxed the lowest that it found, with the ceramic's lower half held and the film's outer layers rigid. There is no dipole correction. Each material's crystal and surface energy, and an insulator's band edges, were calculated once beforehand, and aren't among this design's timed runs.", "check_against_measurements": {"summary": "The work of adhesion was compared with published wetting, mostly read at second hand (Harding 1970, Ogino 1973, Li 1992, Gladkikh 2015, and others). Nearly all is of liquid drops, whose works were divided by 0.78, the median ratio of the liquids' measured tensions to the calculated surface energies. On 46 pairs, changes were 0.73 J/m² off, against 0.84 for predicting none, but changes of substrate alone were no better than predicting none, and Fe, Co and Ni on silica came out about 1 J/m² too low. So the least change is supported only for a change of metal. A single contact angle, fitted to all pairs, does better, at 0.60. Pairs that reacted in the laboratory were left out, though some are allowed here, such as Ti on MgO. The angle was not scored, and the height and the barrier are unchecked. Three pairs that were found later, on Y₂O₃ and BaTiO₃, were missed by 0.4 to 0.6 J/m², and leave those figures nearly as they are. Only 16 of the listed crystals were compared, so the rest are unchecked, as are films of Sb, Bi and compounds.", "properties": {"work of adhesion": {"bar": "missed, with an error in a change of 0.73 J/m² where at most 0.45 was allowed, and 73% of signs right where 80% were needed", "least_change_taken_as_resolved": "0.8 J/m²"}}, "failed": {"a work of adhesion's change between two substrates": "an error in a change of 0.68 J/m², against a bar of 0.45 and 0.60 for predicting no change"}}, "known_limit": "The work to part is the strained film's, while the metal's surface energy is the unstrained one. The contact angle, the cap on the work of adhesion and any interface energy therefore mix the two, and may be biased where the strain changes the film's area by over 5%, as it does in this cell. The size of that bias wasn't calculated.", "warnings": ["The film is perfectly ordered, and none of its elements is let gather at a face. Its contact angle is only formal."], "work_of_adhesion_J_per_m2": 0.71, "work_to_part_J_per_m2": 0.71, "work_to_part_before_sides_relax_J_per_m2": 0.77, "work_to_part_by_PET_MAD_J_per_m2": 0.43, "given_back_as_sides_relax_J_per_m2": {"film": 0.04, "ceramic": 0.02}, "contact_angle_degrees": 119, "metal_surface_energy_J_per_m2": 1.41, "ceramic_surface_energy_mean_of_both_faces_J_per_m2": 1.26, "first_layer_above_highest_ceramic_atom_angstrom": 2.75, "first_layer_to_nearest_ceramic_atom": {"Au–O": {"least_angstrom": 2.74, "mean_angstrom": 3.1, "film_atoms": 8, "film_atoms_near_the_least": 3, "near_means_within_angstrom": 0.35}, "Au–Mg": {"least_angstrom": 2.96, "mean_angstrom": 3.09, "film_atoms": 8, "film_atoms_near_the_least": 7, "near_means_within_angstrom": 0.35}, "Cu–O": {"least_angstrom": 2.47, "mean_angstrom": 3.08, "film_atoms": 8, "film_atoms_near_the_least": 2, "near_means_within_angstrom": 0.35}, "Cu–Mg": {"least_angstrom": 3.05, "mean_angstrom": 3.13, "film_atoms": 8, "film_atoms_near_the_least": 8, "near_means_within_angstrom": 0.35}}, "in_the_top_angstrom_of_a_cell_of_the_bare_face": "1 O and 1 Mg", "area_angstrom2": 96.8, "film_principal_strains": [-0.0002, -0.0623], "angle_as_laid_between_film_shortest_in_plane_bond_and_face_shortest_repeat_degrees": 4.1, "k_mesh": [3, 3, 1], "electron_barrier_with_HSE06_edges_eV": 4.21, "ceramic_HSE06_gap_on_its_mesh_eV": 6.61, "barrier_range_over_the_middle_atoms_eV": 0.24, "barrier_definition": "The bulk's HSE06 conduction edge, lined up on the electrostatic potential at the slab's middle atoms, less the slab's r²SCAN+rVV10 Fermi level. The range is the span of those atoms' line-ups. That span is between single sites of a thin, relaxed slab, and isn't the mean's error. In 173 test designs the innermost atoms alone moved the mean by at most about 0.25 eV.", "bulk_HSE06_and_r2SCAN_edges_seconds_on_16_CPUs": 3, "crystals": ["CuAu is indexed in P4/mmm, with a = 2.845 Å, c = 3.533 Å, as DFT relaxed it. It started from the Crystallography Open Database's entry 9004223, which PET-MAD relaxed first."], "structure_relaxed_by_PET_MAD": {"cell_angstrom": [[2.966, 8.899, 0.0], [-8.899, 5.933, 0.0], [0.0, 0.0, 27.202]], "elements": ["O", "O", "O", "O", "O", "O", "O", "O", "O", "O", "O", "Mg", "Mg", "Mg", "Mg", "Mg", "Mg", "Mg", "Mg", "Mg", "Mg", "Mg", "O", "O", "O", "O", "O", "O", "O", "O", "O", "O", "O", "Mg", "Mg", "Mg", "Mg", "Mg", "Mg", "Mg", "Mg", "Mg", "Mg", "Mg", "O", "O", "O", "O", "O", "O", "O", "O", "O", "O", "O", "Mg", "Mg", "Mg", "Mg", "Mg", "Mg", "Mg", "Mg", "Mg", "Mg", "Mg", "O", "O", "O", "O", "O", "O", "O", "O", "O", "O", "O", "Mg", "Mg", "Mg", "Mg", "Mg", "Mg", "Mg", "Mg", "Mg", "Mg", "Mg", "Cu", "Cu", "Cu", "Cu", "Cu", "Cu", "Cu", "Cu", "Au", "Au", "Au", "Au", "Au", "Au", "Au", "Au", "Cu", "Cu", "Cu", "Cu", "Cu", "Cu", "Cu", "Cu", "Au", "Au", "Au", "Au", "Au", "Au", "Au", "Au", "Cu", "Cu", "Cu", "Cu", "Cu", "Cu", "Cu", "Cu", "Au", "Au", "Au", "Au", "Au", "Au", "Au", "Au", "Cu", "Cu", "Cu", "Cu", "Cu", "Cu", "Cu", "Cu", "Au", "Au", "Au", "Au", "Au", "Au", "Au", "Au"], "positions_angstrom": [[-4.45, 7.416, 5.5], [-4.45, 10.383, 5.5], [-4.45, 13.349, 5.5], [-1.483, 4.45, 5.5], [-1.483, 7.416, 5.5], [-1.483, 10.383, 5.5], [-4.45, 4.45, 5.5], [-7.416, 7.416, 5.5], [1.483, 4.45, 5.5], [1.483, 7.416, 5.5], [-1.483, 1.483, 5.5], [-5.933, 5.933, 5.54], [-5.933, 8.899, 5.54], [-5.933, 11.866, 5.54], [-2.966, 2.966, 5.54], [-2.966, 5.933, 5.54], [-2.966, 8.899, 5.54], [-2.966, 11.866, 5.54], [0.0, -0.0, 5.54], [-0.0, 2.966, 5.54], [0.0, 5.933, 5.54], [0.0, 8.899, 5.54], [-5.933, 5.933, 7.622], [-5.933, 8.899, 7.622], [-5.933, 11.866, 7.622], [-2.966, 2.966, 7.622], [-2.966, 5.933, 7.622], [-2.966, 8.899, 7.622], [-2.966, 11.866, 7.622], [0.0, 0.0, 7.622], [0.0, 2.966, 7.622], [0.0, 5.933, 7.622], [0.0, 8.899, 7.622], [-4.45, 7.416, 7.622], [-4.45, 10.383, 7.622], [-4.45, 13.349, 7.622], [-1.483, 4.45, 7.622], [-1.483, 7.416, 7.622], [-1.483, 10.383, 7.622], [-4.45, 4.45, 7.622], [-7.416, 7.416, 7.622], [1.483, 4.45, 7.622], [1.483, 7.416, 7.622], [-1.483, 1.483, 7.622], [-4.446, 7.415, 9.718], [-4.447, 10.384, 9.716], [-4.445, 13.348, 9.716], [-1.485, 4.453, 9.718], [-1.485, 7.416, 9.719], [-1.483, 10.384, 9.716], [-4.447, 4.452, 9.722], [-7.415, 7.417, 9.715], [1.486, 4.45, 9.715], [1.483, 7.417, 9.714], [-1.482, 1.485, 9.715], [-5.931, 5.933, 9.737], [-5.934, 8.9, 9.739], [-5.932, 11.866, 9.735], [-2.965, 2.968, 9.736], [-2.966, 5.933, 9.743], [-2.965, 8.9, 9.734], [-2.965, 11.867, 9.74], [0.0, 0.002, 9.737], [0.002, 2.967, 9.74], [0.0, 5.933, 9.736], [0.001, 8.9, 9.739], [-5.93, 5.938, 11.814], [-5.931, 8.897, 11.823], [-5.926, 11.874, 11.816], [-2.961, 2.967, 11.809], [-2.966, 5.937, 11.858], [-2.962, 8.903, 11.809], [-2.963, 11.862, 11.839], [-0.002, -0.003, 11.815], [0.008, 2.973, 11.825], [0.001, 5.931, 11.81], [0.002, 8.904, 11.829], [-4.448, 7.42, 11.852], [-4.447, 10.383, 11.861], [-4.446, 13.356, 11.852], [-1.48, 4.445, 11.853], [-1.481, 7.419, 11.87], [-1.479, 10.384, 11.847], [-4.449, 4.447, 11.88], [-7.416, 7.42, 11.862], [1.489, 4.455, 11.863], [1.483, 7.411, 11.85], [-1.48, 1.479, 11.865], [-2.386, 16.592, 14.906], [-4.972, 12.878, 14.939], [-4.598, 18.071, 14.92], [-7.186, 14.371, 14.928], [-6.808, 19.559, 14.94], [-9.404, 15.831, 14.894], [-9.038, 21.012, 14.756], [-11.657, 17.332, 14.827], [-2.203, 19.171, 14.802], [-4.797, 15.459, 14.802], [-4.42, 20.657, 14.775], [-7.012, 16.956, 14.804], [-6.644, 22.137, 14.793], [-9.25, 18.411, 14.752], [-8.881, 23.609, 14.738], [-2.571, 13.985, 14.757], [-1.313, 18.076, 17.122], [-3.914, 14.37, 17.136], [-3.555, 19.565, 17.14], [-6.144, 15.854, 17.148], [-5.772, 21.047, 17.141], [-8.376, 17.345, 17.133], [-8.007, 22.536, 17.108], [-10.594, 18.822, 17.094], [-3.728, 16.966, 17.206], [-6.33, 13.256, 17.21], [-5.961, 18.447, 17.216], [-8.556, 14.742, 17.209], [-8.187, 19.94, 17.179], [-10.778, 16.229, 17.168], [-10.401, 21.414, 17.171], [-4.099, 11.771, 17.201], [-2.809, 15.95, 19.486], [-5.405, 12.242, 19.486], [-5.034, 17.434, 19.486], [-7.63, 13.726, 19.486], [-7.259, 18.917, 19.486], [-9.854, 15.209, 19.486], [-9.484, 20.4, 19.486], [-12.079, 16.692, 19.486], [-2.624, 18.546, 19.486], [-5.219, 14.838, 19.486], [-4.848, 20.029, 19.486], [-7.444, 16.321, 19.486], [-7.073, 21.513, 19.486], [-9.669, 17.804, 19.486], [-9.298, 22.996, 19.486], [-2.994, 13.355, 19.486], [-1.788, 17.409, 21.702], [-4.383, 13.701, 21.702], [-4.013, 18.893, 21.702], [-6.608, 15.184, 21.702], [-6.238, 20.376, 21.702], [-8.833, 16.668, 21.702], [-8.462, 21.859, 21.702], [-11.058, 18.151, 21.702], [-4.198, 16.297, 21.702], [-6.794, 12.589, 21.702], [-6.423, 17.78, 21.702], [-9.019, 14.072, 21.702], [-8.648, 19.263, 21.702], [-11.243, 15.555, 21.702], [-10.873, 20.747, 21.702], [-4.569, 11.106, 21.702]]}, "structure_relaxed_by_DFT": {"cell_angstrom": [[2.966, 8.899, 0.0], [-8.899, 5.933, 0.0], [0.0, 0.0, 27.202]], "elements": ["O", "O", "O", "O", "O", "O", "O", "O", "O", "O", "O", "Mg", "Mg", "Mg", "Mg", "Mg", "Mg", "Mg", "Mg", "Mg", "Mg", "Mg", "O", "O", "O", "O", "O", "O", "O", "O", "O", "O", "O", "Mg", "Mg", "Mg", "Mg", "Mg", "Mg", "Mg", "Mg", "Mg", "Mg", "Mg", "O", "O", "O", "O", "O", "O", "O", "O", "O", "O", "O", "Mg", "Mg", "Mg", "Mg", "Mg", "Mg", "Mg", "Mg", "Mg", "Mg", "Mg", "O", "O", "O", "O", "O", "O", "O", "O", "O", "O", "O", "Mg", "Mg", "Mg", "Mg", "Mg", "Mg", "Mg", "Mg", "Mg", "Mg", "Mg", "Cu", "Cu", "Cu", "Cu", "Cu", "Cu", "Cu", "Cu", "Au", "Au", "Au", "Au", "Au", "Au", "Au", "Au", "Cu", "Cu", "Cu", "Cu", "Cu", "Cu", "Cu", "Cu", "Au", "Au", "Au", "Au", "Au", "Au", "Au", "Au", "Cu", "Cu", "Cu", "Cu", "Cu", "Cu", "Cu", "Cu", "Au", "Au", "Au", "Au", "Au", "Au", "Au", "Au", "Cu", "Cu", "Cu", "Cu", "Cu", "Cu", "Cu", "Cu", "Au", "Au", "Au", "Au", "Au", "Au", "Au", "Au"], "positions_angstrom": [[-4.45, 7.416, 5.5], [-4.45, 10.383, 5.5], [-4.45, 13.349, 5.5], [-1.483, 4.45, 5.5], [-1.483, 7.416, 5.5], [-1.483, 10.383, 5.5], [-4.45, 4.45, 5.5], [-7.416, 7.416, 5.5], [1.483, 4.45, 5.5], [1.483, 7.416, 5.5], [-1.483, 1.483, 5.5], [-5.933, 5.933, 5.54], [-5.933, 8.899, 5.54], [-5.933, 11.866, 5.54], [-2.966, 2.966, 5.54], [-2.966, 5.933, 5.54], [-2.966, 8.899, 5.54], [-2.966, 11.866, 5.54], [0.0, -0.0, 5.54], [0.0, 2.966, 5.54], [0.0, 5.933, 5.54], [0.0, 8.899, 5.54], [-5.933, 5.933, 7.622], [-5.933, 8.899, 7.622], [-5.933, 11.866, 7.622], [-2.966, 2.966, 7.622], [-2.966, 5.933, 7.622], [-2.966, 8.899, 7.622], [-2.966, 11.866, 7.622], [0.0, 0.0, 7.622], [0.0, 2.966, 7.622], [0.0, 5.933, 7.622], [0.0, 8.899, 7.622], [-4.45, 7.416, 7.622], [-4.45, 10.383, 7.622], [-4.45, 13.349, 7.622], [-1.483, 4.45, 7.622], [-1.483, 7.416, 7.622], [-1.483, 10.383, 7.622], [-4.45, 4.45, 7.622], [-7.416, 7.416, 7.622], [1.483, 4.45, 7.622], [1.483, 7.416, 7.622], [-1.483, 1.483, 7.622], [-4.442, 7.411, 9.73], [-4.446, 10.382, 9.726], [-4.442, 13.344, 9.724], [-1.494, 4.458, 9.729], [-1.492, 7.415, 9.733], [-1.486, 10.385, 9.725], [-4.447, 4.453, 9.737], [-7.416, 7.415, 9.72], [1.484, 4.449, 9.718], [1.48, 7.419, 9.718], [-1.485, 1.487, 9.723], [-5.934, 5.932, 9.72], [-5.936, 8.9, 9.722], [-5.934, 11.867, 9.719], [-2.965, 2.969, 9.719], [-2.967, 5.935, 9.726], [-2.967, 8.9, 9.717], [-2.968, 11.865, 9.725], [-0.001, 0.001, 9.721], [0.001, 2.967, 9.722], [0.0, 5.933, 9.72], [0.002, 8.901, 9.723], [-5.931, 5.932, 11.816], [-5.937, 8.892, 11.825], [-5.929, 11.874, 11.814], [-2.968, 2.974, 11.816], [-2.972, 5.945, 11.936], [-2.965, 8.902, 11.829], [-2.965, 11.851, 11.879], [-0.006, -0.006, 11.816], [0.004, 2.973, 11.828], [-0.005, 5.93, 11.805], [-0.0, 8.91, 11.84], [-4.463, 7.426, 11.824], [-4.46, 10.384, 11.833], [-4.455, 13.358, 11.828], [-1.474, 4.442, 11.828], [-1.471, 7.422, 11.844], [-1.477, 10.384, 11.816], [-4.457, 4.444, 11.847], [-7.422, 7.419, 11.828], [1.485, 4.456, 11.83], [1.482, 7.411, 11.821], [-1.479, 1.479, 11.837], [-2.366, 16.621, 14.766], [-4.952, 12.902, 14.814], [-4.574, 18.092, 14.781], [-7.162, 14.396, 14.789], [-6.774, 19.577, 14.797], [-9.374, 15.837, 14.731], [-9.003, 21.006, 14.394], [-11.654, 17.361, 14.574], [-2.181, 19.189, 14.715], [-4.778, 15.475, 14.714], [-4.395, 20.68, 14.691], [-6.985, 16.978, 14.718], [-6.627, 22.15, 14.711], [-9.232, 18.414, 14.624], [-8.86, 23.622, 14.564], [-2.546, 14.012, 14.636], [-1.295, 18.06, 16.96], [-3.901, 14.355, 16.987], [-3.55, 19.556, 17.003], [-6.141, 15.852, 17.013], [-5.768, 21.046, 17.005], [-8.38, 17.351, 16.984], [-8.016, 22.547, 16.951], [-10.586, 18.821, 16.939], [-3.723, 16.959, 17.056], [-6.326, 13.255, 17.062], [-5.96, 18.448, 17.066], [-8.556, 14.744, 17.055], [-8.183, 19.952, 16.988], [-10.774, 16.236, 16.974], [-10.389, 21.41, 16.986], [-4.091, 11.763, 17.038], [-2.819, 15.936, 19.301], [-5.414, 12.228, 19.301], [-5.043, 17.42, 19.301], [-7.639, 13.712, 19.301], [-7.268, 18.903, 19.301], [-9.864, 15.195, 19.301], [-9.493, 20.386, 19.301], [-12.089, 16.678, 19.301], [-2.633, 18.532, 19.301], [-5.229, 14.824, 19.301], [-4.858, 20.015, 19.301], [-7.454, 16.307, 19.301], [-7.083, 21.499, 19.301], [-9.679, 17.79, 19.301], [-9.308, 22.982, 19.301], [-3.004, 13.341, 19.301], [-1.797, 17.395, 21.517], [-4.393, 13.687, 21.517], [-4.022, 18.879, 21.517], [-6.618, 15.17, 21.517], [-6.247, 20.362, 21.517], [-8.843, 16.654, 21.517], [-8.472, 21.845, 21.517], [-11.068, 18.137, 21.517], [-4.208, 16.283, 21.517], [-6.803, 12.575, 21.517], [-6.432, 17.766, 21.517], [-9.028, 14.058, 21.517], [-8.657, 19.249, 21.517], [-11.253, 15.541, 21.517], [-10.882, 20.733, 21.517], [-4.578, 11.092, 21.517]]}, "run_times": ["search of a film's placings with PET-MAD (152 atoms): 80 s on 16 vCPUs (AMD EPYC).", "r²SCAN+rVV10 relaxation of a slab, 5 runs (64 to 152 atoms): 67 to 620 s each on 16 vCPUs (AMD EPYC, Intel Xeon).", "r²SCAN+rVV10 levels of a slab (152 atoms): 246 s on 16 vCPUs (AMD EPYC)."]}